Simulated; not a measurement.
{"formula": "NbMn2B4", "space_group": "Immm", "property": "magnetic ground state among collinear orders", "method": {"name": "r²SCAN", "program": "dft", "known_error": "On metals of V to Ni other than oxides and halides in our tests, it told rightly whether a magnet has a net moment or is an antiferromagnet in 82 of 96, made strong magnets' net moments 14% too large on average, and gave moments to 13 of 22 that have no magnetic order. Its competing phases and elements may have used one too. Put on one zero, their energies agreed within 0.13 meV per atom in nine of ten, but about one magnetic run in fifty ended in another state."}, "notes": ["The moments are spins alone, and a site's is that within a sphere whose radius is about 0.4 of its atom's shortest bond.", "A label such as B2 counts that element's sites, in the structure's order.", "Moments that are too large can reverse the polarisation's sign, as they do in iron.", "In our tests r²SCAN made most magnetic metals' net moments too large, a few by over half. A weak moment can be several times too large, and even a large one may not be real."], "caution": "Some of these results are doubtful; see the notes after them.", "structure": {"cell": {"a": 3.027, "b": 3.166, "c": 12.95}, "sites": [["Nb", "2a", 0, 0, 0], ["Mn", "4j", 0.5, 0, 0.1877], ["B", "4i", 0, 0, 0.4285], ["B", "4j", 0.5, 0, 0.3548]], "relaxed_in": "r²SCAN", "starting_structure": "a calculated one, made by putting other elements into a structure from the Materials Project or the Crystallography Open Database and relaxing it with the learned potential PET-OMat"}, "values": {"magnetic_order": "ferromagnetic", "kind_of_order_is_decided_in_this_method": true, "net_moment_μB_per_formula_unit": 4.68, "magnetisation_T": 0.88, "site_moments_μB": {"Mn": 2.37, "B2": -0.08}, "spin_polarisation_at_fermi_level_percent": -26, "list_of_orders": [{"order": "parallel spins", "energy_meV_per_magnetic_atom": 0}, {"order": "spins opposed in none of the Mn–Mn pairs at 2.72 Å, none at 3.17 Å and all at 4.86 Å", "energy_meV_per_magnetic_atom": 63}, {"order": "spins opposed in 1/4 of the Mn–Mn pairs at 2.72 Å, none at 3.17 Å and half at 4.86 Å", "energy_meV_per_magnetic_atom": 102}, {"order": "spins opposed in half of the Mn–Mn pairs at 2.72 Å, none at 3.17 Å and all at 4.86 Å", "energy_meV_per_magnetic_atom": 145}, {"order": "spins opposed in all of the Mn–Mn pairs at 2.72 Å, none at 3.17 Å and none at 4.86 Å", "energy_meV_per_magnetic_atom": 172}]}, "ground_state": {"method": "r²SCAN", "program": "dft", "energy_above_hull_meV_per_atom": 0}, "notes_on_the_results": {"notes": ["By their coarse meshes of k-points, the list's energies can be several meV off.", "The polarisation is averaged over about 0.1 eV, and is negative since it favours the minority spin.", "This is the lowest state found from 17 collinear starts. The list's distances and energies, per Mn, are from rougher runs with fewer k-points, on the structure relaxed from parallel spins. With the two compared states relaxed and with the full k-points, the best other state lies 61 meV per Mn higher. The list leaves out further states, from +169 up."]}}